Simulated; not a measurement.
{"formula": "Fe4Ni15Ge", "space_group": "P4/mmm", "property": "Bader charges", "method": {"name": "r²SCAN, with Bader's analysis of the density", "program": "our DFT code", "known_error": "In our tests on over 100 crystals, our DFT code's and VASP's mean charges of an element differed by 0.01 e in the median, and by about 0.3 e at most, in perchlorates, where our DFT code's match a calculation with all the electrons."}, "notes": ["Sites are numbered by element in the order of the structure's list, and are given only where an element's atoms differ by 0.05 e or more.", "A Bader charge is not an oxidation state: in a salt it's usually smaller, and in an alloy it also counts how the atoms share the space.", "Our own script averages the atoms' charges, and gives any maximum of the density on a bond between two like atoms of a non-metal or metalloid to those atoms.", "Electrons between the atoms, as in an electride, count as an atom's unless the density has a maximum there.", "The remaining notes are on the crystal's structure and ground state.", "r²SCAN puts the magnetic metals Cr, Fe and Co too low in energy beside many of their compounds, so one that has been made can seem unstable, most of all where that element is among its competing phases.", "r²SCAN can give a metal moments that are too large, or that the real one lacks, and can choose the wrong order."], "caution": "The crystal's structure or ground state is in some doubt; see the notes after the results.", "values": {"mean_charges_e": {"Fe": 0.53, "Ni": -0.15, "Ge": 0.16}, "charges_of_unlike_sites_e": {"Ni1": -0.09, "Ni2": -0.17, "Ni3": -0.16, "Ni4": -0.17, "Ni5": -0.12, "Ni6": -0.18}, "mean_basin_volumes_Å3": {"Fe": 10.1, "Ni": 11.0, "Ge": 12.5}}, "structure": {"cell": {"a": 3.521, "c": 17.589}, "sites": [["Fe", "2g", 0, 0, 0.2012], ["Fe", "2g", 0, 0, 0.4002], ["Ni", "1c", 0.5, 0.5, 0], ["Ni", "2e", 0, 0.5, 0.5], ["Ni", "2h", 0.5, 0.5, 0.2007], ["Ni", "2h", 0.5, 0.5, 0.4003], ["Ni", "4i", 0, 0.5, 0.1019], ["Ni", "4i", 0, 0.5, 0.3007], ["Ge", "1a", 0, 0, 0]], "relaxed_in": "r²SCAN", "starting_structure": "a calculated one from the Alexandria database"}, "ground_state": {"method": "r²SCAN", "program": "our DFT code", "energy_above_hull_meV_per_atom": 7, "magnetic_order": "ferromagnetic", "kind_of_order_is_decided_in_this_method": false}, "notes_on_the_results": {"notes": ["The remaining notes are on the crystal's structure and ground state.", "The magnetic order is undecided, since the lowest states are too close to rank with confidence."]}, "run_times": {"this_property": ["Our DFT code, r²SCAN single point with Bader charges (20 atoms, 968 k-points, spin-polarised): 3.7 min on 16 vCPUs (Intel Xeon)."]}}